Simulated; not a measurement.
{"formula": "Zn5Ga6Al", "space_group": "C2/m", "property": "electric field gradients and quadrupole couplings", "method": {"name": "r²SCAN", "program": "dft", "known_error": "In our tests on 74 crystals, 83 quadrupole couplings of various elements lay typically 10% from the measured ones, and within 25% four times in five, though small ones can be far off."}, "notes": ["The gradients are for atoms at rest. Vzz is the tensor's principal value of largest size. A coupling is the size of eQVzz/h, for the isotope's tabulated quadrupole moment Q (Stone, IAEA, INDC(NDS)-0833, 2021). A site's number counts its element's sites in the structure's order."], "structure": {"cell": {"a": 8.149, "b": 9.202, "c": 5.364, "beta": 102.63}, "sites": [["Zn", "2a", 0, 0, 0], ["Zn", "4g", 0, 0.3412, 0], ["Zn", "4h", 0, 0.1734, 0.5], ["Ga", "4i", 0.243, 0, 0.7431], ["Ga", "8j", 0.2458, 0.1691, 0.2424], ["Al", "2d", 0, 0.5, 0.5]], "relaxed_in": "r²SCAN", "starting_structure": "a calculated one from the Alexandria database"}, "values": {"sites": {"Zn1": {"Vzz_1e21_V_per_m2": -4.43, "asymmetry": 0.01, "isotope": "67Zn", "quadrupole_coupling_size_MHz": 13.1, "highest_NQR_line_MHz": 3.92}, "Zn2": {"Vzz_1e21_V_per_m2": -3.62, "asymmetry": 0.03, "isotope": "67Zn", "quadrupole_coupling_size_MHz": 10.7, "highest_NQR_line_MHz": 3.2}, "Zn3": {"Vzz_1e21_V_per_m2": -4.0, "asymmetry": 0.16, "isotope": "67Zn", "quadrupole_coupling_size_MHz": 11.8, "highest_NQR_line_MHz": 3.53}, "Ga1": {"Vzz_1e21_V_per_m2": -7.23, "asymmetry": 0.04, "isotope": "69Ga", "quadrupole_coupling_size_MHz": 29.9, "highest_NQR_line_MHz": 15.0}, "Ga2": {"Vzz_1e21_V_per_m2": -7.3, "asymmetry": 0.1, "isotope": "69Ga", "quadrupole_coupling_size_MHz": 30.2, "highest_NQR_line_MHz": 15.1}, "Al": {"Vzz_1e21_V_per_m2": -2.05, "asymmetry": 0.05, "Vzz_axis": "at 40° to its shortest bond (to Ga)", "isotope": "27Al", "quadrupole_coupling_size_MHz": 7.26, "highest_NQR_line_MHz": 2.18}}}, "ground_state": {"method": "r²SCAN", "program": "dft", "energy_above_hull_meV_per_atom": 86, "magnetic_order": "none"}, "notes_on_the_results": {"notes": ["By Löwdin's projections, Al's p orbital along the axis of Vzz holds 0.71 electrons, and the two across it 0.76 each on average. These counts move charge from anions to cations, so they compare only between sites with like neighbours, and to about 0.03 electron. In our tests an imbalance of under 0.2 electron followed the gradient poorly.", "At Zn1, Zn2, Zn3, Ga1 and Ga2, a coarser mesh of k-points may change the gradient by up to a quarter, or by 0.04 × 10²¹ V/m² where it is small."]}, "run_times": {"this_property": ["r²SCAN single point with electric field gradients, 2 runs (12 atoms): 11 s (432 k-points) and 21 s (1,080 k-points) on 16 vCPUs (AMD EPYC).", "r²SCAN single point (12 atoms, 480 k-points): 20 s on 16 vCPUs (AMD EPYC).", "Together these used 14 vCPU-minutes."]}}